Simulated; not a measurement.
{"material": "amorphous Y₂O₃", "defect": "Be in place of Y", "method": "These results are calculated by density functional theory, in the hybrid HSE06 unless a key names another functional. The film is modelled by 6 periodic cells, with no surface, which were chosen from 12 for a low energy and a wide gap. First the learned potential PET-MAD-S 1.6 quenched them from the melt at about 600 K/ps, with springs to keep hot anions from pairing. r²SCAN then aged each by keeping whichever of over 100 local disturbances lowered it, and r²SCAN+rVV10 relaxed it to zero stress. Plain r²SCAN then relaxed its atoms once more. Each site is a random Y atom of a cell. The film only relaxes about the defect, and isn't melted or annealed with it, so an impurity that was there during growth may be bonded otherwise. Our plane-wave PAW DFT code relaxed each charge at fixed volume and spin, first in r²SCAN (500 eV) from distorted starts and from the neighbouring charges' structures, and then in HSE06 (450 eV) from the best of those, at the k-point (¼, ¼, ¼), with Γ too for the band edges. Spin–orbit coupling and zero-point motion are left out. Charged cells have Kumagai and Oba's correction, and vertical levels that of Gake et al., both in our own code, with the film's dielectric constants from perturbation theory in r²SCAN, at Γ in one to three of its cells.", "known_error": "In our tests, mostly on vacancies, H and main-group guests in oxides and nitrides, a site's thermodynamic level in HSE06 moved by 0.05 eV in VASP at the same structures (root mean square), by 0.2 in a cell four times as large, and by 0.2 with 60% more starts, which moved a mean of six sites by 0.1. Most hardly moved, and a few by 1 eV or more. Those starts moved HSE06's vertical levels by 0.4 eV, and formation energies in both HSE06 and r²SCAN by 0.2, apart from two sites in Si₃N₄. Where we compared them, HSE06's gaps of such cells lay from about 1.5 eV under measured ones (SiO₂ and AlN) to about 1 over (Nb₂O₅), so whether a level near an edge is in a real film's gap isn't settled.", "check_against_measurements": "In HSE06, eleven vertical levels in amorphous oxides were 0.9 eV from measured absorption, photoemission and detrapping energies (root mean square), which misses our bar of 0.6, though an absorption also has the attraction that these leave out. The error in a change was 1.2 eV, against 2.1 for predicting none. HSE06's thermodynamic levels in two silicate glasses failed against redox potentials in melts: under 80% of pairs were in order, and changes were worse than predicting none. A melt compensates each charge and these cells don't, and the errors follow the defect's charge, by about 1 eV for each unit.", "definitions": "A level is the Fermi level at which two relaxed charges are equal in energy, whatever barrier lies between them. A vertical level keeps the atoms of its first charge, and has no attraction between electron and hole. Each method's edges are its own highest filled and lowest empty levels of the same cell with nothing added. They can be tail states, and they and the film's own traps can lie on the miscoordinated atoms that a fast quench leaves. U is the level at which a charge gains an electron less that at which it loses one. It is given only at sites where every carrier is on or beside the defect, and the spin on the Be changes in both steps with no bond between anions made or broken, so its mean needn't be the difference of the mean levels. A carrier counts as spread if under about half of it lies in a sphere of 15 atoms' volume. So small a cell can't hold a shallow, hydrogen-like state. A state with no unpaired electron is spin-restricted. Each method has its own state of each charge, which is the lowest that it found, except that one with a spread carrier has to be 0.7 eV lower to count, and one with a carrier trapped elsewhere 0.5 eV. Charges that weren't tried can be lower, as the film itself can trap further carriers. A bond is any contact within 0.45 Å of the covalent radii's sum that no third atom bridges at over 80°. Formation energies have the Fermi level at the method's own valence edge, and exchange atoms with hcp Be and hcp Y. They leave out what the glass itself gained, where undoing the defect shows a gain. If the Be held all the change, its formal valence would be the charge plus 3. An atom's spin or share is that in its Voronoi cell.", "charges_tried": ["0", "−1"], "site": "5 of 6", "place_angstrom": [5.84, 4.29, 4.56], "bonds_of_the_Y_that_was_there_in_r2scan": "O at 2.14, O at 2.22, O at 2.23, O at 2.26, O at 2.38, O at 2.39 Å", "the_host_cells_atoms_by_number_of_bonds_in_r2scan": {"O": {"3": 5, "4": 52, "5": 5, "6": 1}, "Y": {"5": 7, "6": 26, "7": 9}}, "structure_before_relaxing_made_from_the_r2scan_host": {"lattice_angstrom": [[11.606, -0.071, -0.115], [-0.07, 11.748, 0.019], [-0.113, 0.019, 11.492]], "positions_angstrom": {"O1": [10.02, 11.46, 0.29], "O2": [5.83, 6.68, 4.53], "O3": [5.12, 6.99, 0.14], "O4": [5.86, 2.16, 5.34], "O5": [7.75, 8.79, 0.05], "O6": [5.95, 8.96, 6.65], "O7": [10.16, 11.5, 8.87], "O8": [7.33, 9.49, 8.81], "O9": [3.07, 3.75, 8.38], "O10": [5.1, 6.6, 9.06], "O11": [9.35, 2.87, 2.49], "O12": [8.07, 8.99, 4.51], "O13": [7.64, 5.45, 11.16], "O14": [9.3, 3.18, 8.11], "O15": [1.24, 4.76, 2.59], "O16": [7.51, 0.63, 9.1], "O17": [7.93, 6.79, 2.24], "O18": [1.16, 11.25, 11.47], "O19": [6.03, 9.17, 2.44], "O20": [0.23, 3.73, 6.17], "O21": [3.71, 4.1, 11.32], "O22": [0.75, 6.33, 7.71], "O23": [4.55, 1.02, 8.85], "O24": [3.56, 6.6, 2.32], "O25": [1.36, 7.39, 4.32], "O26": [1.28, 2.33, 0.4], "O27": [5.48, 4.69, 6.63], "O28": [10.47, 6.17, 4.54], "O29": [8.05, 6.95, 6.63], "O30": [3.5, 7.1, 6.79], "O31": [1.9, 6.81, 10.3], "O32": [2.93, 2.12, 5.91], "O33": [4.46, 9.83, 8.83], "O34": [0.55, 2.98, 9.22], "O35": [1.55, 0.53, 8.9], "O36": [5.76, 4.65, 2.21], "O37": [11.71, 2.28, 3.41], "O38": [7.71, 11.38, 6.36], "O39": [3.32, 11.13, 2.91], "O40": [9.93, 2.49, 11.21], "O41": [8.01, 4.54, 4.17], "O42": [1.34, 8.44, 1.75], "O43": [7.36, 2.76, 0.34], "O44": [10.38, 8.77, 10.64], "O45": [3.64, 4.59, 4.29], "O46": [10.52, 8.72, 7.36], "O47": [6.99, 11.58, 0.38], "O48": [9.33, 1.84, 5.33], "O49": [1.23, 9.65, 5.9], "O50": [4.47, 11.13, 6.07], "O51": [4.02, 9.57, 11.51], "O52": [10.23, 5.37, 1.35], "O53": [5.89, 11.7, 3.49], "O54": [3.1, 2.28, 2.96], "O55": [11.45, 0.51, 6.31], "O56": [3.75, 8.88, 4.64], "O57": [10.14, 8.36, 1.98], "O58": [1.7, 9.36, 8.74], "O59": [6.21, 3.4, 9.33], "O60": [-1.37, 5.92, 9.82], "O61": [0.49, 11.15, 2.89], "O62": [3.98, 0.79, 0.1], "O63": [8.89, 11.62, 3.09], "Y64": [11.05, 4.48, 8.16], "Y65": [1.29, 2.04, 7.31], "Y66": [5.9, 6.76, 6.98], "Y67": [10.87, 0.44, 4.15], "Y68": [3.0, 7.7, 0.5], "Y69": [3.5, 4.34, 1.99], "Y70": [5.75, 9.66, 4.62], "Y71": [9.14, 1.1, 7.5], "Y72": [5.92, 11.11, 7.82], "Y73": [2.93, 10.94, 10.0], "Y74": [8.73, 1.19, 1.16], "Y75": [2.66, 2.59, 10.25], "Y76": [5.09, 10.95, 1.5], "Y77": [8.31, 9.07, 6.86], "Y78": [11.31, 3.44, 1.38], "Y79": [1.81, 3.44, 4.46], "Y80": [5.71, 8.55, 10.22], "Y81": [5.97, 1.46, 10.52], "Y82": [1.9, 9.57, 3.72], "Y83": [8.55, 10.51, 10.28], "Y84": [10.03, 3.69, 4.56], "Y85": [9.22, 7.06, 0.11], "Y86": [4.16, 0.9, 4.5], "Y87": [3.44, 6.72, 4.57], "Y88": [11.41, 0.99, 10.36], "Y89": [11.44, 9.84, 0.88], "Y90": [5.53, 5.09, 10.64], "Y91": [0.03, 6.72, 2.7], "Y92": [8.31, 6.74, 4.47], "Y93": [8.25, 9.46, 2.32], "Y94": [2.88, 5.96, 8.52], "Y95": [0.21, 10.6, 7.73], "Y96": [4.86, 2.85, 7.46], "Y97": [8.44, 3.7, 10.05], "Y98": [0.1, 7.53, 6.05], "Y99": [5.78, 7.0, 2.2], "Y100": [7.98, 4.49, 1.81], "Y101": [2.11, 0.73, 1.7], "Y102": [7.55, 0.89, 4.58], "Y103": [3.33, 9.3, 6.91], "Y104": [0.04, 7.68, 9.42], "Be105": [5.84, 4.29, 4.56]}}, "gap_in_hse06_ev": 5.01, "gap_in_r2scan_ev": 3.98, "levels": [{"charges": "0/−1", "above_valence_edge_in_hse06_ev": 0.77, "below_conduction_edge_in_hse06_ev": 4.24, "above_valence_edge_in_r2scan_ev": 0.17, "notes_on_hse06": ["Here the spin changes on the atoms beside the Be, and hardly on the Be itself."]}], "vertical_levels": [{"from_charge": "0", "to_charge": "−1", "above_valence_edge_in_hse06_ev": 2.59, "below_conduction_edge_in_hse06_ev": 2.42}], "states_in_hse06": [{"charge": "0", "unpaired_electrons": 1, "carriers": "on or beside the defect", "lowest_of_the_charges_tried_at_fermi_levels": "below 0.77 eV", "formation_energy_in_r2scan_ev": 5.54, "bonds_of_the_added_Be": "O at 1.52, O at 1.57, O at 1.61 Å", "atoms_with_most_spin": [{"atom": "O45", "spin": 0.54, "from_the_added_atom_angstrom": 2.9, "bonds": "Y at 2.21, Y at 2.25, Y at 2.30 Å"}, {"atom": "O54", "spin": 0.42, "from_the_added_atom_angstrom": 4.5, "bonds": "Y at 2.27, Y at 2.35, Y at 2.40, Y at 2.41 Å"}], "other_minima": [{"uncorrected_energy_over_this_in_hse06_ev": 0.23, "unpaired_electrons": 1}, {"uncorrected_energy_over_this_in_hse06_ev": 0.29, "unpaired_electrons": 1}], "unpaired_electrons_tried_in_either_method": [1], "starts": {"HSE06": 4, "r²SCAN": 13}, "largest_force_ev_per_angstrom": 0.031, "relaxed_positions_of_atoms_that_moved_over_0.15_angstrom": {"O2": [5.87, 6.5, 4.45], "O4": [5.86, 1.54, 6.03], "O9": [3.17, 3.78, 8.24], "O11": [9.44, 3.01, 2.59], "O20": [0.11, 3.64, 6.01], "O21": [3.62, 4.22, 11.12], "O23": [4.59, 1.21, 8.84], "O27": [5.84, 4.64, 6.25], "O30": [3.55, 6.94, 6.77], "O32": [2.6, 1.94, 5.66], "O36": [5.73, 4.82, 1.61], "O37": [11.99, 1.97, 3.02], "O41": [7.73, 4.62, 4.21], "O45": [3.65, 4.33, 4.14], "O49": [1.27, 9.51, 5.94], "O50": [4.29, 10.95, 5.99], "O54": [3.3, 2.41, 2.95], "O56": [3.78, 8.66, 4.55], "O59": [6.33, 3.51, 9.36], "O60": [-1.36, 5.76, 9.73], "O61": [0.43, 11.01, 2.98], "Y69": [3.57, 4.37, 1.83], "Y72": [5.81, 11.34, 7.68], "Y79": [1.66, 3.39, 4.33], "Y84": [9.74, 3.8, 4.65], "Y87": [3.48, 6.53, 4.56], "Y92": [8.31, 6.89, 4.37], "Y93": [8.17, 9.63, 2.27], "Y96": [5.14, 3.03, 7.52], "Y97": [8.56, 3.81, 10.05], "Y101": [1.93, 0.79, 1.83], "Be105": [6.35, 5.02, 4.87]}}, {"charge": "−1", "unpaired_electrons": 0, "lowest_of_the_charges_tried_at_fermi_levels": "above 0.77 eV", "formation_energy_in_r2scan_ev": 5.71, "correction_included_in_hse06_ev": 0.28, "bonds_of_the_added_Be": "O at 1.53, O at 1.56, O at 1.61 Å", "unpaired_electrons_tried_in_either_method": [0], "starts": {"HSE06": 1, "r²SCAN": 9}, "largest_force_ev_per_angstrom": 0.044, "relaxed_positions_of_atoms_that_moved_over_0.15_angstrom": {"O2": [5.81, 7.06, 4.47], "O4": [5.64, 2.41, 5.24], "O11": [9.5, 2.91, 2.48], "O23": [4.74, 1.13, 8.72], "O27": [5.36, 4.74, 6.35], "O32": [2.72, 1.98, 5.75], "O36": [5.81, 4.82, 1.69], "O37": [11.96, 2.03, 3.15], "O38": [7.62, 11.53, 6.33], "O45": [3.84, 4.45, 4.29], "O59": [6.33, 3.51, 9.34], "O60": [-1.33, 5.74, 9.73], "O61": [0.38, 11.02, 2.97], "O62": [4.09, 0.79, -0.08], "Y64": [11.12, 4.39, 8.07], "Y65": [1.25, 1.91, 7.23], "Y69": [3.71, 4.29, 1.99], "Y90": [5.6, 5.11, 10.81], "Y96": [5.06, 3.0, 7.62], "Y97": [8.58, 3.82, 10.05], "Y101": [1.87, 0.79, 1.87], "Y102": [7.43, 1.09, 4.58], "Be105": [5.07, 3.91, 5.1]}}]}